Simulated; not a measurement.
{"series": "The resistivity of foreign atoms between the sites of Ta2Si", "what_changes": "the foreign element", "about": "These values are gathered from the members' own records, and the series may have further members that aren't given here. A pair of members is compared in the methods that have both. The methods disagree on it if two put it in opposite orders, each by more than any stated margin, and it's otherwise too close to tell if one is within that margin. Signs are counted likewise. A percentage is null where the mean size is within the margin. Agreement between methods doesn't show that they're right.", "quantities": [{"quantity": "the added resistivity in the dilute limit, in µΩ·cm per at.%, as a mean over directions", "methods_and_checks": ["The cold residual resistivity of a lone relaxed defect, by plane-wave PAW DFT, with no spin–orbit coupling. This method passed its lab check on elemental metals. The main method differed from the measured residual resistivities of 67 solutes and vacancies, in 12 elemental metals, by 30% on average, where our limit for passing is 35%. The 6 vacancies were off by a factor of 1.6 on average (5 too high), and the 12 solutes in cobalt by a factor of 1.6 on average (11 too low). The worst was a magnetic solute, too low by a factor of 4.9 in r²SCAN, but within a quarter in three other functionals. The main method differed from 6 less certain values, among them Ru's only two, by a factor of 2.3 on average. We found no measurement for Rh, Ir or a compound."], "members": [{"member": "C", "note": "Spin–orbit coupling, which these values lack, raises the small cell's by 53%.", "r²SCAN": 36.3, "PBEsol": 43.9, "RPBE": 37.8, "LAK": 32.4}, {"member": "N", "note": "Spin–orbit coupling, which these values lack, raises the small cell's by 60%.", "r²SCAN": 34.4, "PBEsol": 38.5, "RPBE": 35.7, "LAK": 30.9}, {"member": "O", "note": "Spin–orbit coupling, which these values lack, raises the small cell's by 58%.", "r²SCAN": 28.1, "PBEsol": 30.1, "RPBE": 28.7, "LAK": 25.4}, {"member": "Cl", "note": "Spin–orbit coupling, which these values lack, raises the small cell's by 55%.", "r²SCAN": 50.7, "PBEsol": 54.7, "RPBE": 51.2, "LAK": 44.2}], "agreement": {"margin": 0.1, "all methods": {"on_each_member's_sign": {"agree": 4, "disagree": 0}, "on_each_pair's_order": {"agree": 6, "disagree": 0}}, "PBEsol against r²SCAN": {"on_each_member's_sign": {"agree": 4, "disagree": 0}, "on_each_pair's_order": {"agree": 6, "disagree": 0}, "mean_difference": 4.43, "mean_absolute_difference_as_percent_of_the_mean_size": 11.8, "mean_absolute_difference_in_changes_between_members_as_percent_of_their_mean_size": 24.2}, "RPBE against r²SCAN": {"on_each_member's_sign": {"agree": 4, "disagree": 0}, "on_each_pair's_order": {"agree": 6, "disagree": 0}, "mean_difference": 0.975, "mean_absolute_difference_as_percent_of_the_mean_size": 2.6, "mean_absolute_difference_in_changes_between_members_as_percent_of_their_mean_size": 5.3}, "LAK against r²SCAN": {"on_each_member's_sign": {"agree": 4, "disagree": 0}, "on_each_pair's_order": {"agree": 6, "disagree": 0}, "mean_difference": -4.15, "mean_absolute_difference_as_percent_of_the_mean_size": 11.1, "mean_absolute_difference_in_changes_between_members_as_percent_of_their_mean_size": 16.9}}}]}